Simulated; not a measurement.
{"formula": "Ca3HfSi2O9", "space_group": "P2_1/c", "property": "band gap", "method": {"name": "HSE06, without phonons or spin–orbit coupling, but for the values that name the coupling", "program": "dft"}, "notes": ["HSE06's band edges were sought on its k-mesh, at points where the ground state's bands lie at or near their edges, and where its own levels pointed to a narrower gap. So a place that symmetry doesn't fix is usually taken from those bands, and is only rough.", "The change that spin–orbit coupling makes to the gap is from HSE06 made self-consistent with it.", "Coordinates of k are in the reciprocal axes of the conventional cell."], "structure": {"cell": {"a": 7.362, "b": 10.143, "c": 10.417, "beta": 91.27}, "sites": [["Ca", "4e", 0.1184, 0.1695, 0.0868], ["Ca", "4e", 0.3641, 0.0789, 0.3885], ["Ca", "4e", 0.3728, 0.6954, 0.4007], ["Hf", "4e", 0.1216, 0.562, 0.1156], ["Si", "4e", 0.1681, 0.6233, 0.6828], ["Si", "4e", 0.4011, 0.1366, 0.8077], ["O", "4e", 0.0853, 0.0035, 0.2549], ["O", "4e", 0.0929, 0.112, 0.5113], ["O", "4e", 0.1054, 0.7346, 0.2393], ["O", "4e", 0.1441, 0.6131, 0.5302], ["O", "4e", 0.3034, 0.0016, 0.7619], ["O", "4e", 0.3402, 0.6088, 0.0161], ["O", "4e", 0.3558, 0.2328, 0.2235], ["O", "4e", 0.3794, 0.1691, 0.9574], ["O", "4e", 0.384, 0.607, 0.728]], "relaxed_in": "r²SCAN", "starting_structure": "a calculated one from the Materials Project"}, "values": {"band_gap_eV": 6.44, "gap_type": "indirect", "valence_top_at": "near k = (0.5, 0.22, 0)", "conduction_bottom_at": "Γ", "least_direct_gap_eV": 6.57, "least_direct_gap_at": "Γ", "band_gap_with_spin_orbit_eV": 6.44, "least_direct_gap_with_spin_orbit_eV": 6.57}, "ground_state": {"method": "r²SCAN", "program": "dft", "energy_above_hull_meV_per_atom": 0, "band_gap_eV": 5.38, "band_gap_with_spin_orbit_eV": 5.38, "magnetic_order": "none"}, "notes_on_the_results": {"on_the_method": {"known_error": "In our tests on 19 crystals other than halides to which it gave over 6 eV, HSE06 missed the measured gap, mostly an edge of absorption, by 0.65 eV on average, and was usually too narrow."}}, "run_times": {"this_property": ["HSE06 single point with band energies (60 atoms, 12 k-points, bands at 7 k-points): 2.6 min on 32 vCPUs (Intel Xeon).", "HSE06 single point with band energies (60 atoms, 6 k-points, bands at 1 k-point): 56 s on 16 vCPUs (AMD EPYC).", "HSE06+SOC single point with band energies (60 atoms, 6 k-points, bands at 1 k-point): 10 min on 32 vCPUs (Intel Xeon).", "Together these used 7.0 vCPU-hours."]}}